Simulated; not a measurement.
{"formula": "Ti3PO2", "space_group": "P-3m1", "property": "magnetocrystalline anisotropy and orbital moments", "method": {"name": "r²SCAN with spin–orbit coupling, by second variation with a local stand-in for r²SCAN's exchange–correlation kernel in the spins' response", "program": "dft", "known_error": "On 20 ferromagnetic metals in our tests, given their measured structures and orders, it had the measured easy direction for 15 and the anisotropy constant within a factor of two for 10, but another order can reverse its sign."}, "notes": ["These values belong to the calculated collinear order, which may well not be the real one, and another order would have others.", "The finest k-mesh has 2,304 points, with 86 empty bands and a smearing of 0.1 eV.", "The remaining notes are on the crystal's structure and ground state.", "Without a U, r²SCAN can turn an insulating oxide or halide with moments into a metal.", "r²SCAN can give a metal moments that are too large, or that the real one lacks, and can choose the wrong order."], "caution": "The crystal's structure or ground state is in some doubt; see the notes after the results.", "values": {"anisotropy_constant_MJ_per_m3": null}, "structure": {"cell": {"a": 3.187, "c": 7.95}, "sites": [["Ti", "1a", 0, 0, 0], ["Ti", "2d", "1/3", "2/3", 0.2952], ["P", "1b", 0, 0, 0.5], ["O", "2d", "1/3", "2/3", 0.8588]], "relaxed_in": "r²SCAN", "starting_structure": "a calculated one from the Materials Project"}, "ground_state": {"method": "r²SCAN", "program": "dft", "energy_above_hull_meV_per_atom": 360, "magnetic_order": "antiferromagnetic"}, "notes_on_the_results": {"notes": ["None of the figures below is given as a value, since it is an oxide or a halide that comes out as a metal, which is often false and then spoils the anisotropy.", "Spin–orbit coupling is added to the collinear state by second variation. In r²SCAN the spin moments within atomic spheres are Ti1 ±0.81, Ti2 ±0.49 μB.", "The easiest direction comes out as [0.50 1 0.37]. Spins along [0.50 1 −0.32] cost 0.0010 meV per magnetic atom more, and along a, the hardest, 0.0035. The barrier between the first two is K = 0.0071 MJ/m³, to within about 0.0013 from the k-points and their smearing. The order has less symmetry than the crystal, and this is for the domain whose spins are reversed by the shortest step along [110] and kept by that along a.", "Orbital moments within atomic spheres, in second variation, with the spins along [0.50 1 0.37] and then along [0.50 1 −0.32], and positive where parallel to the atom's spin: Ti1 −0.012 and −0.012; Ti2 −0.008 and −0.008 μB.", "In the calculated order, spins are opposed in 1/3 of the Ti1–Ti2 pairs at 2.98 Å and in 2/3 of the Ti1–Ti1 pairs at 3.19 Å. An element's sites are numbered as they come in the structure. The real crystal's pattern can be another.", "The remaining notes are on the crystal's structure and ground state.", "In its magnetic order, a distortion strains the crystal by up to 0.6% and shifts atoms by up to 0.01 Å, which is averaged out in the structure that is given."]}, "run_times": {"this_property": ["r²SCAN single point with force-theorem magnetic anisotropy, 2 runs (12 atoms, 288 k-points, spin-polarised): 46 s and 2.2 min (2,304-point k-mesh for the non-self-consistent bands) on 16 vCPUs (AMD EPYC).", "pymatgen, Ewald sums of magnetic dipoles: 2 s on 4 vCPUs (AMD EPYC).", "Together these used 48 vCPU-minutes."]}}